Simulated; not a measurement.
{"formula": "Ca2SnGe", "space_group": "Amm2", "property": "optical response and colour of a metal", "method": {"name": "r²SCAN", "program": "dft", "known_error": "In our tests on 21 metals, its reflectance near 633 nm missed the measured one by 4 percentage points in the median, but by 19 to 28 in copper, TiN and AuAl₂, and in an earlier test by 38 in VN."}, "notes": ["The spectrum is that of independent particles, without local fields or spin–orbit coupling. The free electrons' damping isn't calculated, but taken as 0.1 eV. The transitions between bands are smeared by 0.1 eV, and their lifetimes, which would smooth peaks and dips, are left out.", "A reflectance is a flat surface's at normal incidence, and the colour is that of its mirror reflection in daylight. They and ε are means over polarisations. The film is free-standing and has that mean ε, and the sunlight is AM1.5G. The sphere is far smaller than the wavelength, and a value for a range is a mean over photon energy.", "The lowest plasmon is taken as the first energy at which ε₁ rises through zero with an ε₂ under 2, or under 5 if that zero is sharp. The strongest peak of energy loss can lie far higher. Over 8 eV ε₁ often grazes zero, so the plasmon can be many eV wide, and another zero could have counted. Its energy hasn't been tested against measurement."], "structure": {"cell": {"a": 4.181, "b": 4.709, "c": 11.179}, "sites": [["Ca", "2a", 0, 0, 0], ["Ca", "2b", 0.5, 0, 0.2723], ["Sn", "2a", 0, 0, 0.7106], ["Ge", "2b", 0.5, 0, 0.5499]], "relaxed_in": "r²SCAN", "starting_structure": "a calculated one from the Open Quantum Materials Database"}, "values": {"unscreened_plasma_energy_of_free_electrons_eV": 2.87, "least_unscreened_plasma_energy_over_polarisations_eV": 2.21, "polarisation_of_plasmon_and_onset": "along a", "lowest_plasmon_eV": 12.62, "interband_onset_eV": null, "reflectance_percent": {"450 nm": 44, "550 nm": 47, "633 nm": 41, "650 nm": 39}, "permittivity_at_633_nm": {"ε1": 16, "ε2": 10}, "interband_ε2": {"0.5 eV": 4.8, "0.75 eV": 5.6, "1 eV": 6.4, "1.25 eV": 3.8, "1.5 eV": 6.0, "2 eV": 11, "3 eV": 15, "5 eV": 5.9}, "colour_CIELAB": {"L*": 73, "a*": -4, "b*": 1, "C*": 4}, "sunlight_absorbed_by_an_opaque_piece_percent": 60, "daylight_through_a_10_nm_film_percent": 24, "width_of_hyperbolic_range_eV": 0.03, "absorption_of_a_small_sphere_in_water_um2_per_um3": {"400 to 700 nm": 9.8, "700 to 1350 nm": 4.8}, "mean_interband_ε2_from_800_to_2500_nm": 5.2}, "ground_state": {"method": "r²SCAN", "program": "dft", "energy_above_hull_meV_per_atom": 22, "magnetic_order": "none"}, "notes_on_the_results": {"notes": ["The free electrons' plasma energy is 2.87 eV (3.2 along a, 3.1 along b and 2.2 along c). The plasmon is given for light polarised along a, where the crystal conducts best. That polarisation's ε₁ first rises through zero at 0.82 eV, but with an ε₂ of 4.5 that is too damped to count as a plasmon. With such a loss a zero counts only if its width is under a fifth of its energy, and this one's width is 0.21 eV, which depends on the assumed damping. The lowest zero that is sharp, or has little loss, is the plasmon at 12.62 eV.", "Up to 8 eV, the mean ε₂ of the transitions between bands has local peaks of 6.3 at 0.9 eV and 20 at 2.3 eV. For light polarised along a, the ε₂ of the transitions between bands is already over 1 at 0.3 eV, the lowest energy that is looked at, so no onset is given. A clear window, in which it stays under 1 just above the plasmon, is looked for only where the plasmon lies under 5 eV.", "At 633 nm, by axis, ε is 23 + 13i along a, 13 + 6.3i along b and 14 + 10i along c. Depending on the polarisation, it reflects 47% along a, 35% along b and 40% along c, a contrast of 12 points.", "Between 0.5 and 5 eV, a small sphere of it in water absorbs with its most prominent peak at 0.77 eV, where its cross-section for each volume is 9.5 μm² per μm³ and ε is −2.3 + 4.9i for the polarisation that absorbs most. By 5 eV that cross-section has risen further, to 88. The sphere's plasmon needs ε₁ near −3.5 and a small ε₂.", "From 2.45 eV to 4.12 eV, ε₁ is negative for one polarisation and positive for another, and that is the widest of several such stretches. But to count as hyperbolic it has to be larger in size than ε₂ in both, and no such range is 0.05 eV wide. Within that stretch it comes nearest at 3.32 eV, where ε is −6.6 + 13i along a, 6.2 + 12i along b and 1.2 + 20i along c.", "The remaining notes are on the crystal's structure and ground state.", "Another structure of this formula, one from Alexandria in space group P2_1/m, lies 5 meV per atom below the crystal."]}, "run_times": {"this_property": ["r²SCAN single point with independent-particle optics (4 atoms, 576 k-points, 288-point k-mesh for the optics, 67 bands, k·p interpolation between the k-points): 51 s on 4 vCPUs (Intel Xeon)."]}}